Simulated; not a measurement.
{"formula": "MnPd3Zn2", "space_group": "Cmmm", "property": "plasma frequency and Fermi velocity", "method": {"name": "r²SCAN", "program": "The DFT code and BoltzTraP2 26.3.1", "known_error": "In our tests on 28 metals, its plasma frequencies missed the measured ones by 13% in the median and were mostly too high, most of all in the magnets Fe and FeSn, at 1.7 and 2.6 times the measured."}, "notes": ["BoltzTraP2 interpolated the bands from 294 irreducible k-points. The sums over the Fermi surface are at 300 K, without spin–orbit coupling. The plasma frequency is Drude's, unscreened. All electrons are taken to have one mean free path λ, which isn't calculated. Correlations that make electrons heavier are left out.", "These are the figures of the magnetic order that is given, and can change much with that order.", "The remaining notes are on the crystal's structure and ground state.", "r²SCAN can give a metal moments that are too large, or that the real one lacks, and can choose the wrong order."], "structure": {"cell": {"a": 4.08, "b": 12.228, "c": 6.84}, "sites": [["Mn", "4i", 0, 0.1679, 0], ["Pd", "4k", 0, 0, 0.2548], ["Pd", "8n", 0, 0.3344, 0.2571], ["Zn", "2b", 0.5, 0, 0], ["Zn", "2c", 0.5, 0, 0.5], ["Zn", "4j", 0, 0.1674, 0.5]], "relaxed_in": "r²SCAN", "starting_structure": "a calculated one from the Alexandria database"}, "values": {"plasma_frequency_eV": 3.84, "rms_fermi_velocity_1e5_m_per_s": 6.34, "resistivity_times_mean_free_path_1e-16_ohm_m2": 22.4, "lowest_plasma_frequency_eV": 3.01, "highest_plasma_frequency_eV": 4.71, "resistivity_times_mean_free_path_along_best_axis_1e-16_ohm_m2": 15.6, "resistivity_times_mean_free_path_along_worst_axis_1e-16_ohm_m2": 34.4}, "ground_state": {"method": "r²SCAN", "program": "dft", "energy_above_hull_meV_per_atom": 6, "magnetic_order": "antiferromagnetic"}, "notes_on_the_results": {"notes": ["The plasma frequency is 4.71 eV along c, 3.60 along a and 3.01 along b, with a root mean square of 3.84. On their own k-mesh, these sums have 0.20 states per eV and atom at the Fermi level.", "The resistivity times λ is 15.6 × 10⁻¹⁶ Ω m² along c, 24.6 along a and 34.4 along b, with a harmonic mean of 22.4."]}, "run_times": {"this_property": ["r²SCAN single point with band energies, 8 runs (24 atoms, 270 k-points, spin-polarised): from 49 s (bands at 50 k-points) to 1.8 min (bands at 160 k-points) on 16 vCPUs (AMD EPYC), summing to 12 min.", "BoltzTraP2, band interpolation and Boltzmann transport, 3 runs (24 atoms): from 8 s (22 bands, 50 irreducible k-points) to 13 s (24 bands, 294 irreducible k-points) on 4 vCPUs (AMD EPYC), summing to 30 s.", "Together these used 3.1 vCPU-hours."]}}